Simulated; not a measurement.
{"formula": "ZnRh5S8", "space_group": "F-43m", "property": "refractive index and optical absorption", "method": {"name": "r²SCAN by independent particles, moved to HSE06's gap, without excitons, local fields, phonons or spin–orbit coupling", "program": "dft", "known_error": "We have no test on magnets, and in our tests on 54 other crystals with direct gaps over 1.2 eV, it missed the refractive index measured below the gap by 3% on average."}, "notes": ["The onsets share the error of HSE06's gap. In our one test on a magnet of a 4d or 5d metal HSE06's gap was about 2 eV wider than the measured one, and in 44 magnetic insulators of 3d metals it missed by 0.7 eV on average.", "The remaining notes are on the crystal's structure and ground state.", "r²SCAN can choose the wrong magnetic order, or give one to a crystal that really has none."], "caution": "Some of these results are doubtful; see the notes after them.", "values": {"refractive_index_at_long_wavelengths": 4.07, "electronic_permittivity": 16.6, "refractive_index_at_589_nm": 3.88, "abbe_number": null, "onset_of_direct_absorption_at_1_per_μm_eV": 1.26, "onset_above_band_gap_eV": 0.41, "onset_of_direct_absorption_at_10_per_μm_eV": 1.39, "direct_absorption_at_589_nm_per_μm": 34, "efficiency_of_an_ideal_solar_cell_0.5_μm_thick_by_direct_absorption_percent": 18.9}, "structure": {"cell": {"a": 9.922}, "sites": [["Zn", "4a", 0, 0, 0], ["Rh", "4c", 0.25, 0.25, 0.25], ["Rh", "16e", 0.6245, 0.6245, 0.6245], ["S", "16e", 0.3863, 0.3863, 0.3863], ["S", "16e", 0.8634, 0.8634, 0.8634]], "relaxed_in": "r²SCAN", "starting_structure": "a calculated one from the Alexandria database"}, "ground_state": {"method": "r²SCAN", "program": "dft", "energy_above_hull_meV_per_atom": 62, "magnetic_order": "ferromagnetic"}, "notes_on_the_results": {"notes": ["Every transition is moved up by 0.79 eV, which makes the least direct gap 1.25 eV, as in HSE06. The band gap in HSE06 is 0.85 eV, and without a phonon or the flip of a spin nothing is absorbed between the two.", "The transition across r²SCAN's least direct gap, at X, is weak: its Kane energy 2|p|²/m is 0.79 eV, as a mean over polarisations. The first transition at that point whose mean Kane energy is 1 eV or more lies 0.81 eV higher.", "Up to 8 eV, the mean ε₂, smoothed by 0.1 eV, has peaks of 26 at 1.6 eV, 14 at 3.0 eV and 7.0 at 6.7 eV.", "Light of 589 nm lies above the direct gap, so the index there is the real part of a complex one, which we haven't tested and which can change fast with the wavelength. The index rises by 0.2417 from 656 to 486 nm, for an Abbe number of 11.9, which doesn't count, since the crystal absorbs at or near those wavelengths.", "Sunlight (AM1.5G) offers 52.4 mA/cm² above the band gap of 0.85 eV, of which a film 500 nm thick on a mirror, with no reflection at its front, absorbs 37.1 by direct transitions. With only the radiative loss of a perfect absorber with that gap, a film's efficiency would be 18.9%. That is as uncertain as the absorption near the edge.", "The shift exceeds the gap that it corrects, so the strength of the absorption near the edge is uncertain. Where that absorption is strong, the index is uncertain too, even at long wavelengths. In a magnet one shift for all transitions is crude, and those within an ion's own shell, which colour many such crystals, are missing.", "HSE06 can hold up moments and open a false gap in a compound of a 4d or 5d metal that is really a metal, as many ruthenates and molybdates are.", "The remaining notes are on the crystal's structure and ground state.", "Calculated moments can open a gap as narrow as this crystal's in one that is really a metal, as r²SCAN's do in TaSe₂, though a real gap may also be wider.", "The ground state leaves out spin–orbit coupling, which is strong on Rh, and can change or remove the moments, and with them the order and any gap."]}, "run_times": {"this_property": ["HSE06 single point with band energies, 2 runs (14 atoms, 3×3×3 k-mesh, bands at 4 k-points, spin-polarised): 40 to 79 s each on 16 vCPUs.", "PBEsol+U single point, 4 runs (14 atoms, 2×2×2 k-mesh, spin-polarised): 8 to 11 s each on 4 vCPUs (Intel Xeon), summing to 38 s.", "PBEsol+U search for the lowest filling of the orbitals (14 atoms, 2×2×2 k-mesh, spin-polarised, light settings): 9 s on 4 vCPUs (Intel Xeon).", "r²SCAN single point with independent-particle optics (14 atoms, 256 k-points, 149 bands, k·p interpolation between the k-points, spin-polarised): 2.5 min on 4 vCPUs (Intel Xeon).", "r²SCAN single point with independent-particle optics (14 atoms, 256 k-points, 1 k-point for the optics, 43 empty bands, spin-polarised): 1.7 min on 4 vCPUs (Intel Xeon).", "Together these used 51 vCPU-minutes."]}}